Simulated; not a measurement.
{"formula": "CoNi5Rh4", "space_group": "C2/m", "property": "magnetic ground state among collinear orders", "method": {"name": "r²SCAN", "program": "dft", "known_error": "On metals of V to Ni other than oxides and halides in our tests, it told rightly whether a magnet has a net moment or is an antiferromagnet in 82 of 96, made strong magnets' net moments 14% too large on average, and gave moments to 13 of 22 that have no magnetic order. Its competing phases and elements may have used any of our builds. Put on one zero, their energies agreed within 0.13 meV per atom in nine of ten, but about one magnetic run in fifty ended in another state."}, "notes": ["The moments are spins alone, and a site's is that within a sphere whose radius is about 0.4 of its atom's shortest bond.", "A label such as Ni1 counts that element's sites, in the structure's order.", "Moments that are too large can reverse the polarisation's sign, as they do in iron.", "r²SCAN puts the magnetic metals Cr, Fe and Co too low in energy beside many of their compounds, so one that has been made can seem unstable, most of all where that element is among its competing phases.", "In our tests r²SCAN made most magnetic metals' net moments too large, a few by over half. A weak moment can be several times too large, and even a large one may not be real."], "caution": "Some of these results are doubtful; see the notes after them.", "structure": {"cell": {"a": 13.204, "b": 3.661, "c": 5.142, "beta": 102.67}, "sites": [["Co", "2a", 0, 0, 0], ["Ni", "2c", 0, 0, 0.5], ["Ni", "4i", 0.2003, 0, 0.5969], ["Ni", "4i", 0.4002, 0, 0.2079], ["Rh", "4i", 0.1983, 0, 0.097], ["Rh", "4i", 0.4043, 0, 0.6998]], "relaxed_in": "r²SCAN", "starting_structure": "a calculated one from the Alexandria database"}, "values": {"magnetic_order": "ferromagnetic", "kind_of_order_is_decided_in_this_method": true, "net_moment_μB_per_formula_unit": 9.93, "magnetisation_T": 0.95, "site_moments_μB": {"Co": 2.21, "Ni1": 0.94, "Ni2": 0.96, "Ni3": 0.92, "Rh1": 0.89, "Rh2": 0.9}, "spin_polarisation_at_fermi_level_percent": -54, "list_of_orders": [{"order": "parallel spins", "energy_meV_per_magnetic_atom": 0}, {"order": "spins opposed in none of the Ni3–Rh2 pairs at 2.52 Å, none of the Co–Rh2 pairs at 2.54 Å, none of the Ni1–Ni3 pairs at 2.54 Å and all of the Ni2–Ni2 pairs at 2.58 Å (0.6 to 0.9 μB on Ni and 0.4 to 0.8 μB on Rh)", "energy_meV_per_magnetic_atom": 63}, {"order": "spins opposed in none of the Ni3–Rh2 pairs at 2.52 Å, none of the Co–Rh2 pairs at 2.54 Å, none of the Ni1–Ni3 pairs at 2.54 Å and all of the Ni2–Ni2 pairs at 2.58 Å (0.4 to 0.8 μB on Rh)", "energy_meV_per_magnetic_atom": 63}]}, "ground_state": {"method": "r²SCAN", "program": "dft", "energy_above_hull_meV_per_atom": 21}, "notes_on_the_results": {"notes": ["By their coarse meshes of k-points, the list's energies can be several meV off.", "The polarisation is averaged over about 0.1 eV, and is negative since it favours the minority spin.", "This is the lowest state found from 48 collinear starts. The list's distances and energies, per Co or Ni atom, are from rougher runs with fewer k-points, on the structure relaxed from parallel spins. With the two compared states relaxed and with the full k-points, the best other state lies 57 meV per Co or Ni atom higher. The list leaves out further states, from +112 up.", "The ground state leaves out spin–orbit coupling, which is strong on Rh, and can change or remove the moments, and with them the order and any gap."]}}